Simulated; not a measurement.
{"formula": "Ba5Ni2", "space_group": "C2/c", "property": "relaxed structure and formation energy", "method": {"name": "r²SCAN", "program": "dft", "known_error": "On alloys and other crystals with few anions or none in our tests, it missed measured formation enthalpies by 0.05 eV per atom and volumes by 1.5% on average. Its competing phases and elements may have used any of our builds. Put on one zero, their energies agreed within 0.13 meV per atom in nine of ten, but about one magnetic run in fifty ended in another state."}, "notes": ["A learned potential took the relaxation's first steps, and DFT finished it. No distortion of lower symmetry was looked for, except any that an order of spins or orbitals brings, so the crystal may be unstable against one.", "The hull is built from a list of measured and predicted phases of these elements, in the same method. Most of those were relaxed by a learned potential and then loosely by DFT, which in a few left the potential's cell as it was.", "In our tests the cohesive energies of 22 transition metals missed by 0.4 eV per atom on average, and a compound carries its elements' errors in proportion.", "The states at the Fermi level are averaged over about 0.1 eV.", "A label such as Ba1 counts that element's sites, in the structure's order.", "The formation energy is relative to bcc Ba and ferromagnetic fcc Ni.", "Our list of phases has no other structure of this formula, so none was compared."], "structure": {"cell": {"a": 18.929, "b": 7.434, "c": 8.207, "beta": 95.04}, "sites": [["Ba", "4e", 0, 0.0503, 0.25], ["Ba", "8f", 0.0946, 0.421, 0.9027], ["Ba", "8f", 0.2072, 0.068, 0.3306], ["Ni", "8f", 0.115, 0.2153, 0.5873]], "relaxed_in": "r²SCAN", "before_relaxation": {"source": "a guess, made by putting other elements into a structure that a learned potential had relaxed, and scaling its cell", "space_group": "C2/c", "cell": {"a": 18.476, "b": 7.404, "c": 8.328, "beta": 96.69}, "sites": [["Ba", "4e", 0, 0.0686, 0.25], ["Ba", "8f", 0.0928, 0.4032, 0.9147], ["Ba", "8f", 0.2131, 0.0729, 0.322], ["Ni", "8f", 0.1104, 0.2065, 0.5821]]}}, "values": {"formation_energy_eV_per_atom": 0.112, "energy_above_hull_meV_per_atom": 121, "cohesive_energy_eV_per_atom": 2.67, "band_gap_eV": 0.0, "states_at_fermi_level_per_eV_per_atom": 0.78, "unenhanced_sommerfeld_coefficient_mJ_per_K2_per_mol_of_atoms": 1.84, "density_g_per_cm3": 4.64, "volume_Å3_per_atom": 41.09, "magnetic_order": "none", "dimensions_of_bonding": 3, "is_polar": false, "nearest_neighbours_Å": {"Ba–Ni": 3.05}, "neighbours": {"Ba1": "4 Ni (2 at 3.31 and 2 at 3.58 Å) and 6 Ba (2 at 3.92, 2 at 4.08 and 2 at 4.17 Å)", "Ba2": "2 Ni at 3.06 and 3.11 Å (146° apart) and 7 Ba at 4.08 to 4.31 Å [1 more Ni at 4.26 Å]", "Ba3": "3 Ni (1 at 3.05, 1 at 3.29 and 1 at 3.74 Å, the nearest two 110° apart) and 1 Ba at 3.92 Å", "Ni": "7 Ba at 3.05 to 3.74 Å"}, "energy_above_that_mixture_meV_per_atom": 121}, "notes_on_the_results": {"notes": ["No lower state came from starting with parallel spins."]}, "run_times": {"relaxation_and_ground_state": ["The learned potential PET-OMat, first guess at the structure, which DFT may not use (14 atoms): 13 s on 4 vCPUs (AMD EPYC).", "r²SCAN single point (14 atoms, 18 k-points, spin-polarised): 47 s on 4 vCPUs (AMD EPYC).", "r²SCAN single point, 3 runs (14 atoms, 75 k-points, light settings): from 8 s to 25 s (spin-polarised) on 16 vCPUs (AMD EPYC), summing to 55 s.", "r²SCAN relaxation, 2 runs (14 atoms): 18 s (162 k-points, 2 steps) and 25 s (72 k-points, 7 steps) on 16 vCPUs (AMD EPYC).", "r²SCAN single point with band energies (14 atoms, 100 k-points, bands at 112 k-points): 26 s on 16 vCPUs (AMD EPYC).", "Together these used 37 vCPU-minutes."]}}